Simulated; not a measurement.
{"series": "Wet etching of SiHF₂–GeH₃, with 3 further water molecules", "what_changes": "the etchant", "about": "These values are gathered from the members' own records, and the series may have further members that aren't given here. A pair of members is compared in the methods that have both. The methods disagree on it if two put it in opposite orders, each by more than any stated margin, and it's otherwise too close to tell if one is within that margin. Signs are counted likewise. A percentage is null where the mean size is within the margin. Agreement between methods doesn't show that they're right.", "quantities": [{"quantity": "the free-energy barrier at 25 °C, in kJ/mol, as the largest rise from the separate reactants, their complex or an intermediate", "methods_and_checks": ["Each cluster is a free molecule, whose name gives the bond that breaks after a dash, or as atoms 1 and 2 of its SMILES, and one step's rate isn't a film's etch rate. The functionals' values are def2-TZVPD single points by PySCF 2.15.1, in SMD water unless another continuum is named, on B3LYP-D4's structures, which a learned potential proposed, and with B3LYP-D4's vibrations. Any CCSD(T) is Psi4 1.11's DLPNO, with MP2's correction to the basis limit and ωB97M-V's solvation. The separate reactants are the cluster alone, and the etchant with its waters, each at 1 mol/L but for water, which is pure. Every method's barrier is along the path whose top is the lowest found by ωB97M-V, though it may start from a minimum beside that path, and every method's highest free energy is on that same path, which needn't be the lowest by the other methods. These calculations missed their check against measurements. ωB97M-V's barriers are 13 kJ/mol (17%) off on average for molecules in water, and order 49 of 53 clearly different pairs rightly, but its differences are about as far off as the measured ones are large. Against films' etch rates it's 27 kJ/mol (30%) off for Si, Ge and their compounds, and 44 (54%) too low for metals' oxides. It orders only 24 of 35 clear pairs of films rightly, and wrongly makes nitride faster than silica in dilute HF, and Ge slower than Si in H₂O₂.", {"for": ["OH⁻"], "about": "Water's own path also runs in such a bath, so a barrier above water's doesn't mean that this etchant slows the step."}, {"for": ["H₂O₂, as an oxidant", "HO₂⁻, as an oxidant", "peracetic acid, as an oxidant"], "about": "In our oxidations by peroxides, ωB97M-V is on average 14 kJ/mol (about 12% of the barrier) above CCSD(T) at 100 highest saddles whose O–O is over 1.7 Å, by up to 49, but on average level with it at 292 shorter ones. So a barrier with a long O–O is probably too high, and its choice between two mechanisms with unlike O–O lengths is unreliable."}, {"for": ["H₂O₂, as an oxidant", "HO₂⁻, as an oxidant", "peracetic acid, as an oxidant"], "about": "The products' complex is the lowest oxidised form that was found, which may lie further steps beyond the last saddle."}], "members": [{"member": "water", "note": "Associative.", "ωB97M-V": 63.1, "PBE0-D3(BJ)": 65.1, "r²SCAN-D4": 57.1, "LC-ωPBE-D3(BJ)": 82.1, "CCSD(T)": 71.3, "ωB97M-V in C-PCM": 71.3}, {"member": "OH⁻", "note": "Associative. Its record lists a doubt.", "ωB97M-V": 37.4, "PBE0-D3(BJ)": 41.9, "r²SCAN-D4": 36.0, "LC-ωPBE-D3(BJ)": 51.2, "CCSD(T)": 45.6, "ωB97M-V in C-PCM": 39.8}, {"member": "HF", "note": "Associative.", "ωB97M-V": 64.1, "PBE0-D3(BJ)": 67.0, "r²SCAN-D4": 56.5, "LC-ωPBE-D3(BJ)": 83.2, "CCSD(T)": 70.8, "ωB97M-V in C-PCM": 75.8}, {"member": "F⁻", "note": "Associative.", "ωB97M-V": 43.3, "PBE0-D3(BJ)": 48.0, "r²SCAN-D4": 40.6, "LC-ωPBE-D3(BJ)": 66.0, "CCSD(T)": 44.3, "ωB97M-V in C-PCM": 42.9}, {"member": "HF₂⁻", "note": "Associative.", "ωB97M-V": 38.4, "PBE0-D3(BJ)": 47.2, "r²SCAN-D4": 32.0, "LC-ωPBE-D3(BJ)": 70.2, "ωB97M-V in C-PCM": 44.0}, {"member": "H₂O₂, as an oxidant", "note": "Oxidation in several steps.", "ωB97M-V": 62.1, "PBE0-D3(BJ)": 47.5, "r²SCAN-D4": 24.9, "LC-ωPBE-D3(BJ)": 78.1, "ωB97M-V in C-PCM": 67.7}, {"member": "HO₂⁻, as an oxidant", "note": "Oxidation in several steps.", "ωB97M-V": 38.8, "r²SCAN-D4": 34.8, "LC-ωPBE-D3(BJ)": 56.4, "ωB97M-V in C-PCM": 38.8}, {"member": "peracetic acid, as an oxidant", "note": "Oxidation in several steps.", "ωB97M-V": 48.9, "r²SCAN-D4": 24.5, "LC-ωPBE-D3(BJ)": 64.1, "ωB97M-V in C-PCM": 60.7}]}, {"quantity": "the path's highest free energy above the separate reactants at 25 °C, in kJ/mol", "methods_and_checks": ["Each cluster is a free molecule, whose name gives the bond that breaks after a dash, or as atoms 1 and 2 of its SMILES, and one step's rate isn't a film's etch rate. The functionals' values are def2-TZVPD single points by PySCF 2.15.1, in SMD water unless another continuum is named, on B3LYP-D4's structures, which a learned potential proposed, and with B3LYP-D4's vibrations. Any CCSD(T) is Psi4 1.11's DLPNO, with MP2's correction to the basis limit and ωB97M-V's solvation. The separate reactants are the cluster alone, and the etchant with its waters, each at 1 mol/L but for water, which is pure. Every method's barrier is along the path whose top is the lowest found by ωB97M-V, though it may start from a minimum beside that path, and every method's highest free energy is on that same path, which needn't be the lowest by the other methods. These calculations missed their check against measurements. ωB97M-V's barriers are 13 kJ/mol (17%) off on average for molecules in water, and order 49 of 53 clearly different pairs rightly, but its differences are about as far off as the measured ones are large. Against films' etch rates it's 27 kJ/mol (30%) off for Si, Ge and their compounds, and 44 (54%) too low for metals' oxides. It orders only 24 of 35 clear pairs of films rightly, and wrongly makes nitride faster than silica in dilute HF, and Ge slower than Si in H₂O₂.", {"for": ["OH⁻"], "about": "Water's own path also runs in such a bath, so a barrier above water's doesn't mean that this etchant slows the step."}, {"for": ["H₂O₂, as an oxidant", "HO₂⁻, as an oxidant", "peracetic acid, as an oxidant"], "about": "In our oxidations by peroxides, ωB97M-V is on average 14 kJ/mol (about 12% of the barrier) above CCSD(T) at 100 highest saddles whose O–O is over 1.7 Å, by up to 49, but on average level with it at 292 shorter ones. So a barrier with a long O–O is probably too high, and its choice between two mechanisms with unlike O–O lengths is unreliable."}, {"for": ["H₂O₂, as an oxidant", "HO₂⁻, as an oxidant", "peracetic acid, as an oxidant"], "about": "The products' complex is the lowest oxidised form that was found, which may lie further steps beyond the last saddle."}], "members": [{"member": "water", "ωB97M-V": 63.1, "PBE0-D3(BJ)": 65.1, "r²SCAN-D4": 57.1, "LC-ωPBE-D3(BJ)": 82.1, "CCSD(T)": 71.3, "ωB97M-V in C-PCM": 71.3}, {"member": "OH⁻", "ωB97M-V": 37.4, "PBE0-D3(BJ)": 41.9, "r²SCAN-D4": 36.0, "LC-ωPBE-D3(BJ)": 41.8, "CCSD(T)": 45.6, "ωB97M-V in C-PCM": 39.8}, {"member": "HF", "ωB97M-V": 64.1, "PBE0-D3(BJ)": 67.0, "r²SCAN-D4": 56.5, "LC-ωPBE-D3(BJ)": 83.2, "CCSD(T)": 70.8, "ωB97M-V in C-PCM": 75.8}, {"member": "F⁻", "ωB97M-V": 29.0, "PBE0-D3(BJ)": 39.5, "r²SCAN-D4": 26.7, "LC-ωPBE-D3(BJ)": 58.7, "CCSD(T)": 35.2, "ωB97M-V in C-PCM": 36.2}, {"member": "HF₂⁻", "ωB97M-V": 38.4, "PBE0-D3(BJ)": 47.2, "r²SCAN-D4": 30.2, "LC-ωPBE-D3(BJ)": 70.2, "ωB97M-V in C-PCM": 44.0}, {"member": "H₂O₂, as an oxidant", "ωB97M-V": 62.1, "PBE0-D3(BJ)": 47.5, "r²SCAN-D4": 24.9, "LC-ωPBE-D3(BJ)": 78.1, "ωB97M-V in C-PCM": 67.7}, {"member": "HO₂⁻, as an oxidant", "ωB97M-V": 33.3, "r²SCAN-D4": 34.8, "ωB97M-V in C-PCM": 38.8}, {"member": "peracetic acid, as an oxidant", "ωB97M-V": 48.9, "r²SCAN-D4": 24.5, "LC-ωPBE-D3(BJ)": 64.1, "ωB97M-V in C-PCM": 60.7}]}, {"quantity": "the free energy of the whole reaction with the neutral reagent, between separate molecules with no explicit water at 25 °C, in kJ/mol", "methods_and_checks": ["Each cluster is a free molecule, whose name gives the bond that breaks after a dash, or as atoms 1 and 2 of its SMILES, and one step's rate isn't a film's etch rate. The functionals' values are def2-TZVPD single points by PySCF 2.15.1, in SMD water unless another continuum is named, on B3LYP-D4's structures, which a learned potential proposed, and with B3LYP-D4's vibrations. Any CCSD(T) is Psi4 1.11's DLPNO, with MP2's correction to the basis limit and ωB97M-V's solvation. The separate reactants are the cluster alone, and the etchant with its waters, each at 1 mol/L but for water, which is pure.", "Against eight measured equilibria, ωB97M-V's net reactions are 28 kJ/mol (109%) too favourable for the four in which HF replaces a borate's OH, and 6 (47%) off on average for the rest.", {"for": ["HF"], "about": "Against the NBS tables (Wagman et al., J. Phys. Chem. Ref. Data 11, Suppl. 2, 1982), ωB97M-V in SMD hydrates a lone HF 14 kJ/mol (43%) too weakly, and a water 4 kJ/mol (16%) too strongly, which by itself makes the side with HF too high."}], "members": [{"member": "water", "ωB97M-V": -117.0, "PBE0-D3(BJ)": -102.4, "r²SCAN-D4": -115.8, "LC-ωPBE-D3(BJ)": -108.4, "CCSD(T)": -115.3, "ωB97M-V in C-PCM": -123.8}, {"member": "HF", "ωB97M-V": -138.0, "PBE0-D3(BJ)": -122.1, "r²SCAN-D4": -139.4, "LC-ωPBE-D3(BJ)": -127.5, "CCSD(T)": -138.3, "ωB97M-V in C-PCM": -141.9}, {"member": "H₂O₂, as an oxidant", "ωB97M-V": -479.9, "PBE0-D3(BJ)": -459.5, "r²SCAN-D4": -471.6, "LC-ωPBE-D3(BJ)": -472.8, "CCSD(T)": -488.0, "ωB97M-V in C-PCM": -478.1}, {"member": "peracetic acid, as an oxidant", "ωB97M-V": -483.2, "PBE0-D3(BJ)": -460.5, "r²SCAN-D4": -465.4, "LC-ωPBE-D3(BJ)": -477.2, "CCSD(T)": -488.7, "ωB97M-V in C-PCM": -479.6}], "agreement": {"margin": 4.0, "all methods": {"on_each_member's_sign": {"agree": 4, "disagree": 0}, "on_each_pair's_order": {"agree": 5, "disagree": 1}}, "PBE0-D3(BJ) against ωB97M-V": {"on_each_member's_sign": {"agree": 4, "disagree": 0}, "on_each_pair's_order": {"agree": 5, "disagree": 0, "too_close_to_tell": 1}, "mean_difference": 18.4, "mean_absolute_difference_as_percent_of_the_mean_size": 6.0, "mean_absolute_difference_in_changes_between_members_as_percent_of_their_mean_size": 2.0}, "r²SCAN-D4 against ωB97M-V": {"on_each_member's_sign": {"agree": 4, "disagree": 0}, "on_each_pair's_order": {"agree": 5, "disagree": 0, "too_close_to_tell": 1}, "mean_difference": 6.47, "mean_absolute_difference_as_percent_of_the_mean_size": 2.4, "mean_absolute_difference_in_changes_between_members_as_percent_of_their_mean_size": 4.5}, "LC-ωPBE-D3(BJ) against ωB97M-V": {"on_each_member's_sign": {"agree": 4, "disagree": 0}, "on_each_pair's_order": {"agree": 5, "disagree": 0, "too_close_to_tell": 1}, "mean_difference": 8.05, "mean_absolute_difference_as_percent_of_the_mean_size": 2.6, "mean_absolute_difference_in_changes_between_members_as_percent_of_their_mean_size": 1.0}, "CCSD(T) against ωB97M-V": {"on_each_member's_sign": {"agree": 4, "disagree": 0}, "on_each_pair's_order": {"agree": 5, "disagree": 0, "too_close_to_tell": 1}, "mean_difference": -3.05, "mean_absolute_difference_as_percent_of_the_mean_size": 1.3, "mean_absolute_difference_in_changes_between_members_as_percent_of_their_mean_size": 2.4}, "ωB97M-V in C-PCM against ωB97M-V": {"on_each_member's_sign": {"agree": 4, "disagree": 0}, "on_each_pair's_order": {"agree": 5, "disagree": 0, "too_close_to_tell": 1}, "mean_difference": -1.33, "mean_absolute_difference_as_percent_of_the_mean_size": 1.3, "mean_absolute_difference_in_changes_between_members_as_percent_of_their_mean_size": 2.6}}}]}